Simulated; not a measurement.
{"formula": "Rb2U3IrO12", "space_group": "R-3m", "property": "orbital make-up of the electronic states", "method": {"name": "r²SCAN, with Löwdin's projections of the states", "program": "our DFT code", "known_error": "In our tests on 61 crystals, our DFT code and VASP agreed within 0.05 eV on a centre and 1 point on a share nine times in ten, but another choice of orbitals often changes a share by 10 to 60% of itself, and typically moves a centre by 0.1 eV, or by 0.3 for an early metal's d and 0.7 for a metal's p."}, "notes": ["Our DFT code projects the states on free atoms' orbitals, made orthogonal by Löwdin's method, and our own script averages over energy, so counts and shares are approximate.", "A shell's centre is the mean energy of the middle 80% of its filled states, over all its element's atoms, and its marks are the means around their 10% and 90% points. Its count includes its share of the bonds, so a formally empty shell has one too.", "What a shell has below the lowest energy that is counted, as in the 2s bands of N, O and F, is left out, so its count can be short.", "Energies are from the valence-band top, and states are counted down to −12 eV, or −17 for Rb 4p. A shell may have gaps between its marks, so its centre is a mean and needn't be a level. Weight in a distant band can pull a mark far out, and the centre too.", "In reality the 5f states of U are much changed by spin–orbit coupling and by correlation, which are left out, so their figures are only a rough guide.", "The shares of the highest filled and the lowest empty state are means over any states that are degenerate with them. Those within 0.3 eV can differ, since a flatter band nearby can outweigh that state.", "The rest of the states lies in shells that aren't named, such as most elements' outer s, or in no orbital, as between the atoms. Most metals' empty p shells aren't projected on, so their neighbours' counts and shares take in part of that weight.", "The d shell of U is wide enough to take in part of the neighbours' states, so its weight in the filled states can be too high.", "These states are calculated without spin–orbit coupling, which would split Ir 5d and Rb 4p.", "The remaining notes are on the crystal's structure and ground state.", "The magnetic orders were compared without spin–orbit coupling, which is strong on Ir, and can change which is lowest.", "r²SCAN can choose the wrong magnetic order, or give one to a crystal that really has none."], "caution": "The crystal's structure or ground state is in some doubt; see the notes after the results.", "structure": {"cell": {"a": 7.869, "c": 17.985}, "sites": [["Rb", "6c", 0, 0, 0.3675], ["U", "9d", 0.5, 0, 0.5], ["Ir", "3a", 0, 0, 0], ["O", "18h", 0.1199, 0.8801, 0.9393], ["O", "18h", 0.1272, 0.8728, 0.1949]], "relaxed_in": "r²SCAN", "starting_structure": "a calculated one from the Alexandria database"}, "values": {"filled_shells": {"Rb 4p": {"electrons_per_atom": 6.0, "centre_eV": -10.88, "lower_mark_eV": -10.9, "upper_mark_eV": -10.8}, "U 6d": {"electrons_per_atom": 1.7, "centre_eV": -4.5, "lower_mark_eV": -6.1, "upper_mark_eV": -2.8}, "U 5f": {"electrons_per_atom": 2.5, "centre_eV": -3.15, "lower_mark_eV": -4.6, "upper_mark_eV": -1.2}, "Ir 5d": {"electrons_per_atom": 6.4, "centre_eV": -3.57, "lower_mark_eV": -6.6, "upper_mark_eV": -0.2}, "O 2p": {"electrons_per_atom": 4.6, "centre_eV": -3.53, "lower_mark_eV": -5.7, "upper_mark_eV": -1.8}}, "shares_within_0.3_eV_of_the_valence_band_top_percent": {"Ir 5d": 50, "O 2p": 32, "U 5f": 12, "U 6d": 3, "the rest": 2}, "shares_within_0.3_eV_of_the_conduction_band_bottom_percent": {"Ir 5d": 52, "O 2p": 23, "U 5f": 20, "U 6d": 3, "the rest": 2}, "shares_of_the_highest_filled_state_percent": {"Ir 5d": 55, "O 2p": 39, "U 6d": 4, "the rest": 1}, "shares_of_the_lowest_empty_state_percent": {"Ir 5d": 49, "U 5f": 28, "O 2p": 19, "U 6d": 2, "the rest": 2}}, "ground_state": {"method": "r²SCAN", "program": "our DFT code", "energy_above_hull_meV_per_atom": 69, "magnetic_order": "antiferromagnetic"}, "notes_on_the_results": {"notes": ["The highest energy at which Rb 4p holds most of the states is −10.78 eV, and the next band begins 3.45 eV above that.", "The remaining notes are on the crystal's structure and ground state.", "A distortion to a lower symmetry strains the crystal by up to 0.3% and shifts atoms by up to 0.07 Å, which is averaged out in the structure that is given.", "The ground state's band edges weren't searched for again with spin–orbit coupling, so its gap with that may be too wide.", "Without a U, the gap in r²SCAN of a compound with moments on an open d shell can be several times too narrow."]}, "run_times": {"this_property": ["Our DFT code, r²SCAN single point with density of states (36 atoms, 75 k-points, 405-point k-mesh for the density of states, spin-polarised): 6.7 min on 16 vCPUs (Intel Xeon)."]}}